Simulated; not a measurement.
{"formula": "AgBC4N4", "space_group": "P-43m", "property": "large polarons", "method": {"name": "r²SCAN, by Fröhlich's model and Feynman's solution of it, from the band masses, the Born charges and the vibrations at Γ", "program": "dft", "known_error": "In our tests on six simple semiconductors and halides, the electrons' coupling lay within 20% of the value that follows from measurements in five (listed by Devreese, arXiv:cond-mat/0004497) and was half of it in CuCl (whose measured phonon we took from memory), and holes, edges of d or f bands and compounds of Pb, Bi or Po weren't tested."}, "notes": ["Masses are in electron masses, at the polar phonons' energy from each band edge, and α is the Fröhlich coupling. The model leaves out short-range forces, which can trap a carrier whatever its α.", "Here k is in the reciprocal vectors of the cell that is given.", "The remaining notes are on the crystal's structure and ground state.", "The gap in r²SCAN is typically 20 to 30% too narrow, by our tests."], "caution": "Some of these results are doubtful; see the notes after them.", "structure": {"cell": {"a": 5.744}, "sites": [["Ag", "1a", 0, 0, 0], ["B", "1b", 0.5, 0.5, 0.5], ["C", "4e", 0.3408, 0.3408, 0.3408], ["N", "4e", 0.2251, 0.2251, 0.2251]], "relaxed_in": "r²SCAN", "starting_structure": "a calculated one from the Materials Project"}, "values": {"electron_frohlich_coupling": 4.6, "electron_polaron_binding_meV": 78, "electron_polaron_mass_m_e": 8.9, "hole_frohlich_coupling": 6.77, "hole_polaron_binding_meV": null, "hole_polaron_mass_m_e": null, "mean_longitudinal_polar_phonon_meV": 16}, "ground_state": {"method": "r²SCAN", "program": "dft", "energy_above_hull_meV_per_atom": 585, "magnetic_order": "none"}, "notes_on_the_results": {"notes": ["ε∞ is 2.44 and ε₀ is 3.12, and 1/ε∞ − 1/ε₀, as a mean over directions, is 0.0903. The longitudinal polar modes that screen most lie between 12 and 28 meV.", "Electrons, at a point near k = (0.19, 0.19, 0.14): the conductivity mass is 2.6, and α uses ⟨√m⟩² = 2.7. Summed over the polar modes, α is 4.60, and with a mean phonon of 16 meV the length √(ħ/2mω) is 9.4 Å. The polaron is bound by 78.0 meV, and its mass is 8.9.", "Holes, at M: the conductivity mass is 5.6, and α uses ⟨√m⟩² = 5.8, over 2 bands. Summed over the polar modes, α is 6.77, and with a mean phonon of 16 meV the length √(ħ/2mω) is 6.4 Å. The polaron is bound by 123 meV, and its mass is 130. With the band's anisotropy, the coupling is taken to add to the polaron's mass as α = 7.65 would in a round band. The bands' mixing, which is left out, would make the polaron heavier. By direction and band, the masses run from about 3.3 to 21 or more, so one mass stands for them only roughly. The polaron's binding and mass count as no value, since so strongly coupled a carrier may well trap itself and hop, which a large polaron's model doesn't describe."]}, "run_times": {"this_property": ["r²SCAN DFPT Γ-point phonons, permittivity and Born charges with their ground state (10 atoms, 54 k-points, further k-points of its own for the field's response): 56 s on 4 vCPUs (Intel Xeon Platinum 8488C).", "r²SCAN single point with band energies (10 atoms, 54 k-points, bands at 190 k-points): 8 s on 16 vCPUs (AMD EPYC).", "r²SCAN single point with band energies, 2 runs (10 atoms, 54 k-points): 5 s (bands at 1 k-point) and 11 s (bands at 49 k-points) on 4 vCPUs (AMD EPYC).", "Together these used 6.9 vCPU-minutes."]}}